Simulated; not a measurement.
{"formula": "Ag4InSb", "space_group": "F-43m", "property": "electric field gradients and quadrupole couplings", "method": {"name": "r²SCAN", "program": "dft", "known_error": "In our tests on 74 crystals, 83 quadrupole couplings of various elements lay typically 10% from the measured ones, and within 25% four times in five, though small ones can be far off."}, "notes": ["The gradients are for atoms at rest. Vzz is the tensor's principal value of largest size.", "Spin–orbit coupling is left out, which can move the gradients at and beside In and Sb. In our tests it moved some heavy elements' by next to nothing, and Bi's in Bi₂Se₃ by over half."], "structure": {"cell": {"a": 7.891}, "sites": [["Ag", "16e", 0.6251, 0.6251, 0.6251], ["In", "4a", 0, 0, 0], ["Sb", "4c", 0.25, 0.25, 0.25]], "relaxed_in": "r²SCAN", "starting_structure": "a calculated one from the Alexandria database"}, "values": {"sites": {"Ag": {"Vzz_1e21_V_per_m2": -10.4, "asymmetry": 0.0, "Vzz_axis": "along ⟨111⟩"}, "In": {"Vzz_1e21_V_per_m2": 0.0}, "Sb": {"Vzz_1e21_V_per_m2": 0.0}}}, "ground_state": {"method": "r²SCAN", "program": "dft", "energy_above_hull_meV_per_atom": 171, "magnetic_order": "none"}, "notes_on_the_results": {"notes": ["Among the atoms of Ag, Vzz lies along 4 different directions.", "By Löwdin's projections, Ag's d orbitals hold 9.85 electrons, and dxy + dx²−y² − (dxz + dyz)/2 − dz² is 0.00, with z along the axis of Vzz. These counts move charge from anions to cations, so they compare only between sites with like neighbours, and to about 0.03 electron. A positive imbalance makes Vzz more positive, but uneven p orbitals, which aren't counted, often outweigh it."]}, "run_times": {"this_property": ["r²SCAN single point with electric field gradients, 2 runs (6 atoms): 27 s (12×12×12 k-mesh) and 38 s (15×15×15 k-mesh) on 4 vCPUs (Intel Xeon).", "r²SCAN single point (6 atoms, 9×9×9 k-mesh): 22 s on 4 vCPUs (Intel Xeon).", "Together these used 5.8 vCPU-minutes."]}}